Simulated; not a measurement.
{"material": "amorphous SiO₂/largely crystalline HfO₂ with an oxide layer of 75% Ti and 25% Ce", "family": "dipole layers between amorphous silica and largely crystalline hafnia", "design": {"dopant": "Ti", "codopant": "Ce", "share": 25}, "added_cations_1e14_per_cm2": {"Ce": 1.81, "Ti": 5.44}, "method": "Learned potentials made this structure. NEP89 quenched the two films, and PET-MAD relaxed them, and then, with every mass set to 25 u, melted the middle of the stack at 5000 K, held it at 3200 K for 4.5 ps, cooled it to 1400 K in 9 ps and then to 100 K, and relaxed it. r²SCAN at 500 eV (PAW, Γ point, dipole correction) then relaxed it for up to 12 steps, towards 0.12 eV/Å. Atoms tagged 0 stayed where the potentials put them, and those tagged 2 moved as one body. The undoped stacks' and crystalline oxides' values were calculated beforehand in the DFT code, with the same PAW files. A threshold shift is the vacuum step of a blank, which is the same stack with a layer of HfO₂, less this stack's.", "check_against_measurements": "This method missed its check: for six elements, differences between mean shifts were 0.32 V off, where 0.25 was allowed and predicting no change gives 0.44. That supports a large change's direction, and not its size. The other quantities are unchecked. No measured shift was compared for Ce. Measured with Ti alone, in other stacks: about +0.25 V for 1 nm of its oxide (Maeng et al., Applied Physics Letters 96, 082905, 2010).", "limits": "There is no silicon channel, gate metal or fixed charge, and the layer was put at the interface by hand. The potentials have no explicit long-range electrostatics. PET-MAD's energies favour large dipoles more than r²SCAN's do, so it probably exaggerates differences between layers. The slab's free faces can set its gap. The melt's height is fixed by an assumed volume for each oxide, which the added thickness mostly repeats.", "note": "This is one small glass. Its step scatters from glass to glass by 0.6 to 1.2 V, depending on the layer, so only the mean of many is a prediction. A state's shares are as the DFT code divides it among the atoms, and another division would give other shares.", "zero_of_the_shifts": "The blank only adds HfO₂ to HfO₂, which should shift nothing, yet its vacuum step lies 0.26 ± 0.05 V from that of the stack with no layer, for an unknown cause. So the zero of these shifts is unsure by about that much, and those from the blank were mostly more negative than the measured ones.", "threshold_shift_of_all_cells_V": {"mean": -0.278, "standard_error": 0.061, "cells": 122, "mean_from_the_stack_with_no_layer": -0.015}, "left_out_of_the_mean_because": "the gap was under 0.2 eV", "r2SCAN": {"vacuum_step_hafnia_less_silica_eV": 0.446, "slab_gap_eV": 0.077, "highest_filled_state_shares": {"O": 0.95, "Si": 0.0, "Hf": 0.05, "Ti": 0.0, "Ce": 0.0}, "lowest_empty_state_shares": {"O": 0.04, "Si": 0.0, "Hf": 0.0, "Ti": 0.0, "Ce": 0.96}, "threshold_shift_V": -0.993, "largest_force_left_eV_per_angstrom": 0.114, "dopants": {"Ce": {"effective_coordination_number": 4.55, "oxygen_bond_angstrom": 2.185, "share_of_its_oxygens_on_Si": 0.44, "share_of_its_oxygens_on_Hf": 0.33}, "Ti": {"effective_coordination_number": 4.38, "oxygen_bond_angstrom": 1.866, "share_of_its_oxygens_on_Si": 0.4, "share_of_its_oxygens_on_Hf": 0.52}}, "Si_O_Si_bridges": 39, "oxygens_on_one_Si": 18, "O_O_bonds": 0}, "structure_from_the_learned_potentials": {"cell_angstrom": [10.5, 10.5, 29.0], "elements": "O O Si Si O O O O O Si O O O Si Si Si O O Si O Si O O Si O Si O Si O O O O O O O Si Si O Si O Si Si Si O O O Si Si O Si O O O O Si O O Si O O O O O O Si O O O O O Si O Hf O O O O Hf Hf Hf O O O O O Hf O Hf O Hf O O O O Hf Hf O O Hf O O O Hf Hf Hf O O O O Hf O O Hf O O Hf Hf O O O O O O O O Hf O Hf O O O O Hf O O O Hf Hf O Hf O O Hf O O Ti O O O Ti O Ti Ce Ti Ti O Ti O O O O O O O O O Ce O", "tags": "010111000101001111101011001110110110000000100001010000011011101101010011221212221111212121112222121211121222112221121122122111121112122122211212111111111111111111111111", "positions_angstrom": [[4.548, 9.423, 6.218], [9.9, 3.565, 9.247], [1.286, 8.733, 8.827], [0.642, 2.601, 9.658], [2.516, 6.946, 13.444], [7.731, 0.007, 14.626], [8.358, 1.677, 8.388], [8.595, 7.397, 7.681], [8.01, 4.345, 7.493], [4.3, 5.749, 10.116], [7.079, 8.586, 5.728], [0.187, 1.743, 11.033], [4.397, 6.359, 8.605], [4.321, 5.8, 7.108], [7.47, 0.231, 13.08], [2.992, 3.75, 13.772], [9.116, 9.24, 9.597], [9.565, 3.444, 12.963], [10.036, 1.957, 12.602], [0.946, 1.65, 8.37], [9.364, 7.657, 9.092], [2.76, 8.645, 8.139], [6.271, 1.071, 9.787], [5.836, 4.701, 14.201], [8.089, 6.135, 5.502], [7.242, 4.876, 6.149], [4.535, 9.539, 11.7], [3.563, 2.802, 9.709], [0.448, 6.286, 11.93], [6.336, 0.711, 5.246], [7.217, 9.445, 12.124], [2.926, 6.197, 10.883], [6.229, 2.314, 7.285], [0.466, 1.261, 13.689], [2.589, 1.28, 16.102], [0.662, 1.818, 6.759], [0.393, 9.435, 6.152], [3.767, 2.085, 8.22], [6.037, 2.273, 5.688], [2.039, 2.406, 6.183], [8.977, 3.139, 7.957], [6.831, 1.205, 8.286], [9.648, 7.208, 11.881], [0.237, 0.528, 5.853], [6.647, 10.227, 7.665], [4.456, 2.57, 5.547], [3.451, 2.866, 6.802], [8.546, 3.97, 14.161], [1.895, 8.942, 5.71], [2.018, 5.988, 12.239], [9.952, 2.892, 6.674], [6.951, 3.549, 5.176], [3.434, 4.455, 7.085], [9.718, 8.455, 5.559], [8.378, 7.651, 6.094], [4.455, 4.127, 9.951], [2.03, 3.342, 9.916], [3.227, 8.516, 6.565], [8.789, 0.908, 12.276], [8.955, 5.352, 14.906], [7.618, 4.174, 17.728], [3.613, 6.975, 6.238], [5.835, 4.066, 15.668], [5.53, 6.37, 10.956], [6.135, 9.835, 6.168], [8.864, 6.905, 10.46], [0.512, 7.299, 9.003], [6.078, 6.325, 14.261], [0.296, 9.447, 7.765], [5.799, 5.492, 6.542], [9.005, 6.973, 14.761], [1.222, 9.683, 10.139], [1.469, 0.084, 22.294], [5.304, 8.838, 21.815], [5.483, 7.968, 17.49], [0.1, 0.088, 23.767], [1.398, 7.023, 20.165], [9.306, 1.834, 23.394], [1.468, 7.084, 22.293], [9.306, 8.832, 23.397], [5.02, 0.497, 16.294], [10.476, 4.395, 17.543], [3.883, 3.324, 17.311], [5.214, 8.789, 14.494], [5.349, 7.087, 23.773], [9.025, 8.889, 19.795], [8.161, 0.084, 23.823], [7.325, 5.355, 19.465], [2.581, 1.834, 22.01], [0.491, 5.363, 19.464], [7.066, 3.534, 20.222], [6.084, 1.111, 12.859], [0.101, 7.087, 23.768], [8.16, 3.585, 23.821], [4.053, 8.833, 23.398], [6.717, 7.084, 22.299], [0.046, 7.394, 15.054], [0.053, 5.34, 21.81], [2.004, 7.733, 15.265], [7.829, 1.834, 22.011], [3.853, 1.664, 10.81], [2.0, 1.921, 18.45], [0.439, 1.702, 19.755], [1.468, 3.584, 22.293], [5.576, 8.831, 19.411], [8.16, 7.083, 23.824], [5.349, 0.086, 23.772], [7.83, 5.335, 22.01], [5.435, 5.312, 18.401], [3.897, 1.237, 17.828], [7.831, 8.834, 22.011], [5.349, 3.586, 23.773], [4.053, 5.334, 23.399], [8.102, 1.25, 17.411], [2.281, 4.11, 15.176], [4.054, 1.833, 23.4], [8.299, 9.969, 16.489], [3.273, 2.166, 13.611], [0.054, 8.838, 21.811], [5.303, 5.339, 21.816], [3.885, 7.617, 19.574], [0.1, 3.586, 23.766], [2.908, 3.585, 23.821], [3.899, 10.06, 18.922], [5.733, 2.06, 18.403], [1.814, 3.482, 17.003], [7.737, 9.091, 18.267], [6.718, 0.083, 22.3], [6.577, 10.485, 20.167], [9.339, 2.673, 19.019], [6.778, 7.263, 20.138], [2.909, 0.084, 23.822], [3.753, 6.515, 17.932], [0.053, 1.839, 21.808], [2.582, 8.834, 22.007], [9.201, 0.349, 19.958], [9.305, 5.334, 23.395], [6.717, 3.585, 22.299], [5.302, 1.84, 21.815], [7.55, 1.647, 19.4], [1.473, 0.009, 20.217], [2.908, 7.084, 23.82], [2.054, 8.777, 19.292], [2.581, 5.334, 22.009], [2.313, 7.998, 17.374], [10.072, 10.083, 10.836], [2.058, 4.402, 12.608], [0.084, 8.763, 18.748], [9.14, 6.144, 19.395], [9.127, 3.12, 17.114], [7.119, 4.123, 13.392], [5.634, 7.548, 15.691], [4.092, 0.434, 14.518], [5.673, 3.723, 17.444], [5.253, 0.599, 11.232], [3.934, 6.732, 15.861], [0.897, 0.715, 15.434], [10.106, 8.784, 12.017], [8.612, 7.079, 13.123], [2.219, 5.24, 18.161], [2.151, 9.625, 14.805], [4.438, 4.467, 13.469], [0.247, 2.176, 16.402], [10.214, 10.07, 16.151], [8.508, 2.907, 15.347], [1.095, 3.608, 20.218], [5.808, 7.837, 12.422], [7.907, 7.842, 15.627]]}, "structure_after_r2SCAN": {"cell_angstrom": [10.5, 10.5, 29.0], "elements": "O O Si Si O O O O O Si O O O Si Si Si O O Si O Si O O Si O Si O Si O O O O O O O Si Si O Si O Si Si Si O O O Si Si O Si O O O O Si O O Si O O O O O O Si O O O O O Si O Hf O O O O Hf Hf Hf O O O O O Hf O Hf O Hf O O O O Hf Hf O O Hf O O O Hf Hf Hf O O O O Hf O O Hf O O Hf Hf O O O O O O O O Hf O Hf O O O O Hf O O O Hf Hf O Hf O O Hf O O Ti O O O Ti O Ti Ce Ti Ti O Ti O O O O O O O O O Ce O", "tags": "010111000101001111101011001110110110000000100001010000011011101101010011221212221111212121112222121211121222112221121122122111121112122122211212111111111111111111111111", "positions_angstrom": [[4.548, 9.423, 6.218], [9.899, 3.553, 9.249], [1.286, 8.733, 8.827], [0.65, 2.592, 9.651], [2.502, 6.534, 13.399], [7.892, -0.299, 14.562], [8.358, 1.677, 8.388], [8.595, 7.397, 7.681], [8.01, 4.345, 7.493], [4.338, 5.654, 10.076], [7.079, 8.586, 5.728], [0.279, 1.675, 10.982], [4.397, 6.359, 8.605], [4.321, 5.8, 7.108], [7.65, 0.041, 13.044], [3.154, 3.37, 13.612], [9.138, 9.155, 9.665], [9.751, 3.248, 12.971], [10.238, 1.789, 12.564], [0.946, 1.65, 8.37], [9.371, 7.601, 9.094], [2.76, 8.645, 8.139], [6.267, 1.077, 9.786], [5.955, 4.418, 14.015], [8.089, 6.135, 5.502], [7.242, 4.876, 6.149], [4.784, 9.474, 11.632], [3.551, 2.777, 9.699], [0.483, 5.885, 11.796], [6.336, 0.711, 5.246], [7.525, 9.231, 12.086], [2.954, 6.0, 10.841], [6.229, 2.314, 7.285], [0.69, 0.964, 13.529], [2.752, 0.844, 15.956], [0.662, 1.818, 6.759], [0.393, 9.435, 6.152], [3.767, 2.085, 8.22], [6.037, 2.273, 5.688], [2.039, 2.406, 6.183], [8.977, 3.139, 7.957], [6.831, 1.205, 8.286], [9.756, 6.903, 11.798], [0.237, 0.528, 5.853], [6.647, 10.227, 7.665], [4.456, 2.57, 5.547], [3.451, 2.866, 6.802], [8.628, 3.649, 14.114], [1.895, 8.942, 5.71], [2.054, 5.622, 12.16], [9.952, 2.892, 6.674], [6.951, 3.549, 5.176], [3.434, 4.455, 7.085], [9.718, 8.455, 5.559], [8.378, 7.651, 6.094], [4.529, 4.05, 9.879], [2.035, 3.371, 9.842], [3.227, 8.516, 6.565], [8.98, 0.722, 12.264], [8.956, 5.028, 14.893], [7.78, 3.731, 17.587], [3.613, 6.975, 6.238], [5.96, 3.901, 15.529], [5.579, 6.257, 10.908], [6.135, 9.835, 6.168], [8.891, 6.738, 10.398], [0.512, 7.299, 9.003], [6.191, 6.039, 14.0], [0.296, 9.447, 7.765], [5.799, 5.492, 6.542], [9.078, 6.623, 14.671], [1.251, 9.656, 10.151], [1.634, -0.414, 22.114], [5.468, 8.34, 21.635], [5.65, 7.512, 17.325], [0.265, -0.41, 23.587], [1.568, 6.538, 19.996], [9.471, 1.336, 23.215], [1.633, 6.586, 22.113], [9.471, 8.334, 23.217], [5.184, 0.027, 16.182], [10.648, 3.955, 17.397], [4.076, 2.853, 17.097], [5.354, 8.457, 14.315], [5.514, 6.589, 23.593], [9.215, 8.405, 19.647], [8.325, -0.414, 23.643], [7.492, 4.891, 19.342], [2.746, 1.336, 21.831], [0.661, 4.885, 19.321], [7.235, 3.055, 20.054], [6.292, 0.932, 12.812], [0.266, 6.589, 23.588], [8.325, 3.086, 23.642], [4.218, 8.335, 23.218], [6.882, 6.586, 22.119], [0.11, 7.031, 14.975], [0.218, 4.842, 21.63], [2.066, 7.367, 15.184], [7.994, 1.336, 21.831], [3.802, 1.628, 10.787], [2.177, 1.474, 18.278], [0.604, 1.223, 19.586], [1.633, 3.086, 22.114], [5.743, 8.358, 19.276], [8.325, 6.585, 23.644], [5.514, -0.412, 23.592], [7.994, 4.837, 21.83], [5.586, 4.847, 18.258], [4.087, 0.794, 17.721], [7.996, 8.335, 21.831], [5.514, 3.088, 23.593], [4.218, 4.836, 23.219], [8.278, 0.812, 17.28], [2.451, 3.686, 15.024], [4.218, 1.335, 23.22], [8.476, 9.544, 16.384], [3.502, 1.794, 13.455], [0.219, 8.34, 21.631], [5.468, 4.841, 21.636], [4.051, 7.129, 19.397], [0.265, 3.087, 23.586], [3.073, 3.087, 23.642], [4.074, 9.591, 18.766], [5.906, 1.634, 18.246], [1.999, 3.037, 16.854], [7.923, 8.62, 18.117], [6.883, -0.415, 22.12], [6.745, 10.006, 19.991], [9.504, 2.229, 18.867], [6.928, 6.779, 19.966], [3.073, -0.414, 23.642], [3.925, 6.053, 17.755], [0.218, 1.341, 21.629], [2.747, 8.336, 21.827], [9.382, -0.127, 19.771], [9.47, 4.836, 23.216], [6.882, 3.086, 22.119], [5.467, 1.341, 21.635], [7.71, 1.18, 19.264], [1.647, -0.463, 20.039], [3.072, 6.586, 23.641], [2.226, 8.303, 19.162], [2.746, 4.836, 21.829], [2.475, 7.546, 17.228], [10.121, 9.893, 10.954], [2.176, 4.022, 12.47], [0.264, 8.285, 18.582], [9.305, 5.669, 19.248], [9.288, 2.704, 17.004], [7.248, 3.79, 13.259], [5.734, 7.173, 15.532], [4.212, 0.02, 14.423], [5.845, 3.312, 17.267], [5.258, 0.637, 11.243], [4.078, 6.347, 15.667], [1.049, 0.32, 15.286], [10.288, 8.452, 11.967], [8.718, 6.747, 13.03], [2.407, 4.772, 17.995], [2.284, 9.225, 14.644], [4.57, 4.127, 13.278], [0.402, 1.766, 16.229], [10.394, 9.656, 16.017], [8.599, 2.518, 15.224], [1.269, 3.122, 20.039], [6.102, 7.687, 12.319], [7.963, 7.505, 15.476]]}, "run_times": ["melt and quench of 2 cells with the learned potential PET-MAD, 64 runs (168 atoms): 2,931 to 5,860 s each on 4 vCPUs (AMD EPYC).", "r²SCAN relaxation, 128 runs (168 atoms): 215 to 11,271 s each on 16 vCPUs (AMD EPYC, Intel Xeon).", "HSE06 single point, 4 runs (168 atoms): 455 to 694 s each on 16 vCPUs (AMD EPYC)."]}